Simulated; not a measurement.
{"formula": "NaWO3", "space_group": "Pm-3m", "property": "phonon-limited electrical resistivity", "method": {"name": "An attempt at harmonic phonons and their coupling to the electrons by linear response in r²SCAN, without spin–orbit coupling", "program": "dft", "known_error": "In our tests, several metals that have been made had an imaginary phonon in PBEsol, and of the 48 that didn't, three had one in r²SCAN."}, "values": {"resistivity_300K_microohm_cm": null}, "structure": {"cell": {"a": 3.876}, "sites": [["Na", "1a", 0, 0, 0], ["W", "1b", 0.5, 0.5, 0.5], ["O", "3c", 0, 0.5, 0.5]], "relaxed_in": "r²SCAN", "starting_structure": "a calculated one from the Materials Project"}, "ground_state": {"method": "r²SCAN", "program": "dft", "energy_above_hull_meV_per_atom": 4, "magnetic_order": "none"}, "notes_on_the_results": {"notes": ["No value is given. In r²SCAN it has an imaginary harmonic phonon, of 10.1i meV at q = (0.5, 0.5, 0) in the reciprocal axes of the cell that is given. The crystal may distort, or be held by its atoms' own motion, or the functional may be wrong. In that phonon, O has 100% of the atoms' mean square displacement. Of the mean square motion between O and its nearest neighbours (W), nearly all is across the bonds. There were 2 runs, in which the phonons' mesh, the k-points and the Fermi surface's mesh stood for supercells of the following widths. At 12, 35 and 101 Å, some phonons came out imaginary between the calculated wavevectors. At 13, 40 and 121 Å, a calculated phonon was imaginary, at 10.1i meV. Spin–orbit coupling is left out, which may matter with W."]}, "run_times": {"this_property": ["r²SCAN single point, 2 runs (5 atoms): 6 s (1,458 k-points) and 7 s (256 k-points) on 4 vCPUs (Intel Xeon).", "r²SCAN relaxation (5 atoms, 686 k-points, 3 steps): 8 s on 4 vCPUs (Intel Xeon).", "r²SCAN DFPT electron–phonon coupling with its ground state, Boltzmann resistivity and Eliashberg equations, completed despite an imaginary phonon (5 atoms, 9×9×9 k-mesh, 3×3×3 q-mesh, 26×26×26 fine k- and q-mesh): 5.8 min on 16 vCPUs (Intel Xeon).", "r²SCAN DFPT electron–phonon coupling with its ground state, Boltzmann resistivity and Eliashberg equations, stopped early after an imaginary phonon (5 atoms, 864 k-points, 32-point q-mesh): 2.0 min on 16 vCPUs (Intel Xeon).", "Together these used 2.1 vCPU-hours."]}}